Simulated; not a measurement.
{"formula": "V2Mn", "space_group": "I4/mmm", "property": "Bader charges", "method": {"name": "r²SCAN, with Bader's analysis of the density", "program": "our DFT code", "known_error": "In our tests on over 100 crystals, our DFT code's and VASP's mean charges of an element differed by 0.01 e in the median, and by about 0.3 e at most, in perchlorates, where our DFT code's match a calculation with all the electrons."}, "notes": ["A Bader charge is not an oxidation state: in a salt it's usually smaller, and in an alloy it also counts how the atoms share the space.", "Our own script averages the atoms' charges, and gives any maximum of the density on a bond between two like atoms of a non-metal or metalloid to those atoms.", "Electrons between the atoms, as in an electride, count as an atom's unless the density has a maximum there.", "The remaining notes are on the crystal's structure and ground state.", "r²SCAN can give a metal moments that are too large, or that the real one lacks, and can choose the wrong order."], "caution": "The crystal's structure or ground state is in some doubt; see the notes after the results.", "values": {"mean_charges_e": {"V": 0.42, "Mn": -0.84}, "mean_basin_volumes_Å3": {"V": 11.4, "Mn": 14.2}}, "structure": {"cell": {"a": 2.896, "c": 8.851}, "sites": [["V", "4e", 0, 0, 0.3388], ["Mn", "2a", 0, 0, 0]], "relaxed_in": "r²SCAN", "starting_structure": "a calculated one from the Open Quantum Materials Database"}, "ground_state": {"method": "r²SCAN", "program": "our DFT code", "energy_above_hull_meV_per_atom": 13, "magnetic_order": "antiferromagnetic", "kind_of_order_is_decided_in_this_method": false}, "notes_on_the_results": {"notes": ["The remaining notes are on the crystal's structure and ground state.", "The magnetic order is undecided, since the lowest states are too close to rank with confidence."]}, "run_times": {"this_property": ["Our DFT code, r²SCAN single point with Bader charges (6 atoms, 3,200 k-points, spin-polarised): 34 s on 16 vCPUs (AMD EPYC)."]}}